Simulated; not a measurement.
{"formula": "Hg4Se3S", "space_group": "Pmn2_1", "property": "Bader charges", "method": {"name": "r²SCAN+rVV10, with Bader's analysis of the density", "program": "our DFT code", "known_error": "In our tests on over 100 crystals, our DFT code's and VASP's mean charges of an element differed by 0.01 e in the median, and by about 0.3 e at most, in perchlorates, where our DFT code's match a calculation with all the electrons."}, "notes": ["A Bader charge is not an oxidation state: in a salt it's usually smaller, and in an alloy it also counts how the atoms share the space.", "Our own script averages the atoms' charges, and gives any maximum of the density on a bond between two like atoms of a non-metal or metalloid to those atoms.", "Electrons between the atoms, as in an electride, count as an atom's unless the density has a maximum there.", "The values leave out spin–orbit coupling."], "caution": "The crystal's structure or ground state is in some doubt; see the notes after the results.", "structure": {"cell": {"a": 8.591, "b": 7.447, "c": 7.035}, "sites": [["Hg", "2a", 0, 0.1547, 0], ["Hg", "2a", 0, 0.8276, 0.4856], ["Hg", "4b", 0.244, 0.671, 0.0025], ["Se", "2a", 0, 0.1619, 0.6215], ["Se", "4b", 0.2486, 0.333, 0.1232], ["S", "2a", 0, 0.8319, 0.1219]], "relaxed_in": "r²SCAN+rVV10", "starting_structure": "a calculated one from the Alexandria database"}, "values": {"mean_charges_e": {"Hg": 0.48, "Se": -0.44, "S": -0.58}, "mean_basin_volumes_Å3": {"Hg": 26.7, "Se": 30.6, "S": 26.4}}, "ground_state": {"method": "r²SCAN+rVV10", "program": "our DFT code", "energy_above_hull_meV_per_atom": 34, "magnetic_order": "none"}, "notes_on_the_results": {"notes": ["The remaining notes are on the crystal's structure and ground state.", "The ground state's bands, in r²SCAN+rVV10, touch or overlap only slightly, and that functional can close a real gap."]}, "run_times": {"this_property": ["Our DFT code, r²SCAN+rVV10 single point with Bader charges (16 atoms, 200 k-points): 41 s on 16 vCPUs (AMD EPYC)."]}}